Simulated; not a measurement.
{"material": "amorphous Nd₀.₈Hf₀.₂O₁.₁₆N₀.₂₉ on Ge", "family": "amorphous insulators on silicon, germanium and other cubic channels", "design": {"channel": "Ge", "host": "Nd", "guest": "Hf", "share": 0.2, "nitrogen": 0.2}, "what": "one cell of amorphous Nd₀.₈Hf₀.₂O₁.₁₆N₀.₂₉", "formula": "Hf8Nd32N12O46", "method": "Quenched from the melt with the learned potential PET-MAD, which also gave the vibrations, and relaxed with its cell in r²SCAN (our DFT code). The gap with vibrations is from one snapshot, so its difference from the gap at rest is noisy. A gap is at Γ. It passes over one filled level for every 20 anions, and up to as many empty ones that are spread over fewer than ten atoms. The optical permittivity is from r²SCAN in VASP.", "check_against_measurements": {"summary": "This method failed its check, against internal photoemission from one group on 12 channels and photoemission from seven groups on silicon. Between channels, a change in the insulator's conduction edge over the channel's valence edge was 0.68 eV off (root mean square), where 0.5 was allowed and predicting no change gives 0.70. A change of insulator was 0.69 eV off for electrons, against 0.64, and 0.87 for holes, against 0.92. Without silica, both were about twice as far off as predicting no change. Against internal photoemission, the conduction edges of insulators other than silica lay 0.5 eV too low on silicon, on average, and 0.5 eV too high on germanium. Barriers for holes were 0.7 eV too high on average, and Al₂O₃'s and HfO₂'s on silicon 0.9 to 2.3 eV too high. Nine of the alloy channels weren't compared, SiGe among them. The channel's gap, which the barrier for electrons subtracts, is unchecked, as are the density, the permittivity and the bonds.", "properties": {}}, "known_limit": "Where our DFT code holds a lanthanide's 4f shell in the core, it uses pslibrary's PAW files with an added f projector. That projector was set by agreement with VASP, so a repeat in VASP isn't wholly independent.", "caveats": ["The learned potential treated Nd as La. DFT has Nd with its 4f shell in the core, so the edges leave out any 4f levels.", "By our own rule, a cell is partly crystallised if its cations' strongest Bragg peak is over half a perfect crystal's. Glassy ones have 0.15 to 0.4 of it, and some lie between.", "The hybrid's gaps of these glasses can miss those of real films by about 2 eV either way. Silica's is 9.9 eV against a measured 8.9 (Afanas'ev and Stesmans, 2000)."], "quench_ps": 13.8, "partly_crystallised": true, "density_g_cm3": 7.087, "optical_permittivity_zz": 4.658, "gap_ev": {"r2scan": 2.718, "hse06": 3.405, "dielectric_dependent_pbe0": 3.875, "dielectric_dependent_pbe0_with_vibrations": 3.763}, "cations": {"Hf": {"anions_around": 5.25, "median_bond_angstrom": 2.076}, "Nd": {"anions_around": 6.312, "median_bond_angstrom": 2.424}}, "largest_force_left_ev_angstrom": 0.034, "structure_from_learned_potential": {"lattice_angstrom": [[11.938, 0.0, 0.0], [0.0, 11.938, 0.0], [0.0, 0.0, 11.938]], "sites_fractional": [["N", 0.2854, 0.3768, 0.3012], ["Nd", 0.9039, 0.633, 0.9708], ["Nd", 0.184, 0.8684, 0.1989], ["Nd", 0.1964, 0.3746, 0.932], ["O", 0.2898, 0.2179, 0.0279], ["O", 0.8133, 0.1225, 0.3346], ["Nd", 0.1238, 0.0835, 0.9721], ["Nd", 0.7589, 0.8016, 0.1754], ["Hf", 0.8644, 0.9252, 0.9141], ["Nd", 0.3379, 0.9428, 0.7824], ["O", 0.9158, 0.109, 0.9379], ["N", 0.7532, 0.9697, 0.0516], ["Nd", 0.6363, 0.2602, 0.6739], ["Nd", 0.3435, 0.9723, 0.4396], ["O", 0.5804, 0.4307, 0.1288], ["O", 0.8847, 0.9452, 0.7414], ["O", 0.9919, 0.2997, 0.6247], ["O", 0.2781, 0.2647, 0.7895], ["Nd", 0.4679, 0.616, 0.1403], ["O", 0.0127, 0.3757, 0.8534], ["Nd", 0.8377, 0.7221, 0.6896], ["Hf", 0.9031, 0.4215, 0.723], ["O", 0.8211, 0.5512, 0.7968], ["O", 0.3382, 0.9657, 0.2389], ["N", 0.7624, 0.793, 0.8663], ["Nd", 0.1665, 0.5424, 0.1721], ["O", 0.4275, 0.8012, 0.52], ["O", 0.48, 0.2201, 0.3116], ["N", 0.0029, 0.8829, 0.9986], ["Nd", 0.309, 0.6707, 0.4075], ["O", 0.7994, 0.2236, 0.0946], ["O", 0.115, 0.6574, 0.0176], ["Nd", 0.6594, 0.4583, 0.9204], ["O", 0.1076, 0.0605, 0.7807], ["N", 0.5593, 0.1498, 0.0601], ["O", 0.5951, 0.6302, 0.5901], ["Nd", 0.6441, 0.9603, 0.7136], ["O", 0.1068, 0.0504, 0.1723], ["O", 0.5093, 0.8364, 0.7943], ["N", 0.2591, 0.343, 0.5567], ["Nd", 0.8707, 0.264, 0.4646], ["Nd", 0.4462, 0.6852, 0.691], ["O", 0.0595, 0.2841, 0.0665], ["Nd", 0.8472, 0.971, 0.4711], ["O", 0.4812, 0.073, 0.725], ["Hf", 0.1471, 0.6229, 0.718], ["O", 0.27, 0.1544, 0.4258], ["O", 0.0023, 0.0638, 0.5559], ["Hf", 0.6099, 0.7416, 0.9304], ["O", 0.4979, 0.7999, 0.0464], ["O", 0.2088, 0.8412, 0.3898], ["Nd", 0.6051, 0.7651, 0.4323], ["N", 0.5269, 0.3385, 0.8197], ["O", 0.5448, 0.6102, 0.8509], ["O", 0.1216, 0.593, 0.3561], ["O", 0.7766, 0.395, 0.5999], ["N", 0.0249, 0.732, 0.7915], ["O", 0.2546, 0.9877, 0.6131], ["Nd", 0.9067, 0.1375, 0.7363], ["N", 0.8475, 0.4545, 0.0306], ["O", 0.7612, 0.1258, 0.5906], ["N", 0.5039, 0.3526, 0.5399], ["O", 0.0162, 0.536, 0.6455], ["O", 0.756, 0.6487, 0.36], ["Nd", 0.9523, 0.7059, 0.3654], ["Nd", 0.6299, 0.4842, 0.4695], ["Nd", 0.174, 0.1772, 0.6209], ["Nd", 0.1594, 0.2223, 0.2577], ["N", 0.68, 0.6461, 0.0561], ["Hf", 0.1247, 0.7899, 0.9206], ["Nd", 0.4175, 0.3206, 0.1452], ["O", 0.3202, 0.4788, 0.0696], ["Hf", 0.9119, 0.3115, 0.983], ["O", 0.61, 0.8918, 0.2797], ["Nd", 0.6616, 0.2176, 0.2518], ["O", 0.2434, 0.7717, 0.7653], ["Hf", 0.3706, 0.2962, 0.429], ["Nd", 0.4418, 0.186, 0.8866], ["O", 0.2584, 0.6025, 0.5894], ["Nd", 0.4995, 0.9664, 0.1397], ["N", 0.9036, 0.8847, 0.2908], ["O", 0.2397, 0.919, 0.9589], ["O", 0.9077, 0.6505, 0.1749], ["O", 0.235, 0.5218, 0.809], ["O", 0.2886, 0.6861, 0.2068], ["O", 0.7153, 0.8559, 0.5684], ["Nd", 0.373, 0.4116, 0.6922], ["O", 0.7014, 0.1032, 0.8262], ["O", 0.8057, 0.3117, 0.8278], ["O", 0.0307, 0.3092, 0.3649], ["Nd", 0.0748, 0.9019, 0.6485], ["Nd", 0.9117, 0.0464, 0.1787], ["Hf", 0.7111, 0.1218, 0.9914], ["O", 0.7413, 0.3664, 0.3464], ["Nd", 0.1148, 0.4426, 0.4861], ["O", 0.9499, 0.7998, 0.5398], ["O", 0.4969, 0.6185, 0.3351], ["Nd", 0.7635, 0.5086, 0.1989]]}, "structure_after_r2scan": {"lattice_angstrom": [[11.414, 0.079, -0.302], [0.079, 12.102, 0.134], [-0.302, 0.134, 11.795]], "sites_fractional": [["N", 0.2783, 0.3708, 0.2976], ["Nd", 0.9032, 0.6329, 0.9648], ["Nd", 0.1635, 0.8641, 0.1925], ["Nd", 0.2014, 0.3895, 0.9332], ["O", 0.2846, 0.2201, 0.0263], ["O", 0.8082, 0.1258, 0.3326], ["Nd", 0.1431, 0.0813, 0.9748], ["Nd", 0.7765, 0.8007, 0.1757], ["Hf", 0.8733, 0.9179, 0.9206], ["Nd", 0.3437, 0.9358, 0.7875], ["O", 0.9358, 0.097, 0.9478], ["N", 0.7629, 0.9669, 0.0529], ["Nd", 0.6371, 0.2666, 0.6853], ["Nd", 0.3151, 0.9554, 0.438], ["O", 0.5844, 0.4236, 0.129], ["O", 0.879, 0.9485, 0.746], ["O", 0.9918, 0.2949, 0.6363], ["O", 0.2669, 0.2708, 0.7898], ["Nd", 0.4572, 0.6186, 0.1354], ["O", 0.013, 0.3957, 0.8641], ["Nd", 0.8222, 0.724, 0.6848], ["Hf", 0.9018, 0.4257, 0.7233], ["O", 0.817, 0.5532, 0.7922], ["O", 0.3385, 0.9446, 0.2432], ["N", 0.7652, 0.7896, 0.8696], ["Nd", 0.1442, 0.5352, 0.1743], ["O", 0.4263, 0.7978, 0.5006], ["O", 0.4925, 0.2351, 0.3136], ["N", 0.0103, 0.8479, 0.0093], ["Nd", 0.3072, 0.6648, 0.3967], ["O", 0.8084, 0.221, 0.0903], ["O", 0.1139, 0.6235, 0.9959], ["Nd", 0.648, 0.4629, 0.9312], ["O", 0.1084, 0.0659, 0.7816], ["N", 0.557, 0.142, 0.0626], ["O", 0.6239, 0.6372, 0.5868], ["Nd", 0.6463, 0.9714, 0.7069], ["O", 0.1105, 0.0569, 0.1685], ["O", 0.5155, 0.8372, 0.7781], ["N", 0.2546, 0.3355, 0.5523], ["Nd", 0.8604, 0.2545, 0.4758], ["Nd", 0.4563, 0.6892, 0.6742], ["O", 0.0701, 0.333, 0.0897], ["Nd", 0.8411, 0.9719, 0.4651], ["O", 0.4735, 0.076, 0.7342], ["Hf", 0.1504, 0.6267, 0.7047], ["O", 0.2748, 0.1477, 0.4234], ["O", 0.9903, 0.0693, 0.5565], ["Hf", 0.6051, 0.7417, 0.9289], ["O", 0.4876, 0.8047, 0.0353], ["O", 0.1808, 0.8221, 0.3862], ["Nd", 0.6098, 0.7619, 0.4218], ["N", 0.5224, 0.3399, 0.8281], ["O", 0.5378, 0.6128, 0.847], ["O", 0.1243, 0.5819, 0.3637], ["O", 0.7711, 0.3907, 0.5995], ["N", 0.0256, 0.732, 0.7872], ["O", 0.2468, 0.98, 0.6168], ["Nd", 0.9084, 0.1375, 0.7465], ["N", 0.8387, 0.4575, 0.0356], ["O", 0.7476, 0.1251, 0.5938], ["N", 0.5047, 0.3601, 0.5463], ["O", 0.0119, 0.5383, 0.6337], ["O", 0.7724, 0.667, 0.3493], ["Nd", 0.9758, 0.7179, 0.3774], ["Nd", 0.6292, 0.4818, 0.4718], ["Nd", 0.175, 0.1723, 0.6204], ["Nd", 0.1458, 0.2298, 0.2606], ["N", 0.6747, 0.6463, 0.0622], ["Hf", 0.1358, 0.7693, 0.921], ["Nd", 0.4093, 0.3223, 0.1485], ["O", 0.3214, 0.4835, 0.073], ["Hf", 0.9163, 0.3262, 0.9921], ["O", 0.6282, 0.8835, 0.2722], ["Nd", 0.6691, 0.2427, 0.237], ["O", 0.2483, 0.769, 0.7578], ["Hf", 0.3718, 0.2914, 0.4301], ["Nd", 0.4342, 0.1898, 0.8855], ["O", 0.2771, 0.6009, 0.5883], ["Nd", 0.4981, 0.9603, 0.1424], ["N", 0.9242, 0.8887, 0.2883], ["O", 0.2429, 0.9137, 0.9584], ["O", 0.9405, 0.6385, 0.1796], ["O", 0.2385, 0.5249, 0.8012], ["O", 0.2723, 0.6866, 0.1978], ["O", 0.7048, 0.8665, 0.5609], ["Nd", 0.3659, 0.4121, 0.6915], ["O", 0.7067, 0.1064, 0.8263], ["O", 0.8096, 0.3114, 0.8281], ["O", 0.0186, 0.3014, 0.3753], ["Nd", 0.0658, 0.9057, 0.664], ["Nd", 0.9125, 0.0516, 0.1843], ["Hf", 0.7122, 0.1182, 0.992], ["O", 0.7473, 0.3798, 0.349], ["Nd", 0.1031, 0.4339, 0.4857], ["O", 0.9447, 0.8056, 0.5444], ["O", 0.4989, 0.6125, 0.3317], ["Nd", 0.7718, 0.5223, 0.206]]}, "run_times": ["r²SCAN and HSE06 on the channel's crystal in our DFT code (8 atoms): 44 s on 16 vCPUs (Intel Xeon).", "melt, quench and vibrations of the glass with PET-MAD, 6 runs (98 atoms): 1,474 to 2,121 s each on 4 vCPUs (AMD EPYC).", "r²SCAN relaxation of the glass in our DFT code, 6 runs (98 atoms): 288 to 1,120 s each on 16 vCPUs (AMD EPYC, Intel Xeon).", "levels of the glass in our DFT code, once with HSE06 and twice with dielectric-dependent PBE0, 6 runs (98 atoms): 275 to 828 s each on 16 vCPUs (AMD EPYC, Intel Xeon).", "melt and quench of the insulator on the channel with PET-MAD, 10 runs (223 atoms): 652 to 1,247 s each on 16 vCPUs (AMD EPYC, Intel Xeon).", "r²SCAN relaxation of the stack in our DFT code, 10 runs (223 atoms): 467 to 997 s each on 16 vCPUs (AMD EPYC, Intel Xeon)."]}